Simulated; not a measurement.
{"formula": "Pd4AuB", "space_group": "C2/c", "property": "Bader charges", "method": {"name": "r²SCAN, with Bader's analysis of the density", "program": "our DFT code", "known_error": "In our tests on over 100 crystals, our DFT code's and VASP's mean charges of an element differed by 0.01 e in the median, and by about 0.3 e at most, in perchlorates, where our DFT code's match a calculation with all the electrons."}, "notes": ["A Bader charge is not an oxidation state: in a salt it's usually smaller, and in an alloy it also counts how the atoms share the space.", "Our own script averages the atoms' charges, and gives any maximum of the density on a bond between two like atoms of a non-metal or metalloid to those atoms.", "Electrons between the atoms, as in an electride, count as an atom's unless the density has a maximum there.", "The values leave out spin–orbit coupling."], "values": {"mean_charges_e": {"Pd": -0.05, "Au": -0.17, "B": 0.36}, "mean_basin_volumes_Å3": {"Pd": 15.4, "Au": 18.2, "B": 5.8}}, "structure": {"cell": {"a": 12.815, "b": 4.956, "c": 5.652, "beta": 107.41}, "sites": [["Pd", "8f", 0.0968, 0.0904, 0.9472], ["Pd", "8f", 0.1955, 0.403, 0.6394], ["Au", "4e", 0, 0.4024, 0.25], ["B", "4c", 0.25, 0.25, 0]], "relaxed_in": "r²SCAN", "starting_structure": "a calculated one from the Alexandria database"}, "ground_state": {"method": "r²SCAN", "program": "our DFT code", "energy_above_hull_meV_per_atom": 0, "magnetic_order": "none"}, "run_times": {"this_property": ["Our DFT code, r²SCAN single point with Bader charges (12 atoms, 540 k-points): 14 s on 16 vCPUs (AMD EPYC)."]}}